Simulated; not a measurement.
{"formula": "Ru5Si3", "space_group": "Cm", "property": "plasma frequency and Fermi velocity", "method": {"name": "r²SCAN", "program": "The DFT code and BoltzTraP2 26.3.1", "known_error": "In our tests on 28 metals, its plasma frequencies missed the measured ones by 13% in the median and were mostly too high, most of all in the magnets Fe and FeSn, at 1.7 and 2.6 times the measured."}, "notes": ["BoltzTraP2 interpolated the bands from 2051 irreducible k-points. The sums over the Fermi surface are at 300 K, without spin–orbit coupling. The plasma frequency is Drude's, unscreened. All electrons are taken to have one mean free path λ, which isn't calculated. Correlations that make electrons heavier are left out.", "These are the figures of the magnetic order that is given, and can change much with that order."], "caution": "The crystal's structure or ground state is in some doubt; see the notes after the results.", "values": {"plasma_frequency_eV": 2.43, "rms_fermi_velocity_1e5_m_per_s": 2.27, "resistivity_times_mean_free_path_1e-16_ohm_m2": 20.8, "lowest_plasma_frequency_eV": 2.07, "highest_plasma_frequency_eV": 2.94, "resistivity_times_mean_free_path_along_best_axis_1e-16_ohm_m2": 15.9, "resistivity_times_mean_free_path_along_worst_axis_1e-16_ohm_m2": 25.7, "spin_polarisation_of_current_percent": -1}, "structure": {"cell": {"a": 5.013, "b": 12.946, "c": 6.924, "beta": 110.39}, "sites": [["Ru", "2a", 0, 0, 0], ["Ru", "2a", 0.4729, 0, 0.9493], ["Ru", "4b", 0.052, 0.1796, 0.7567], ["Ru", "4b", 0.269, 0.1849, 0.1758], ["Ru", "4b", 0.3413, 0.3963, 0.3267], ["Ru", "4b", 0.4743, 0.1061, 0.5976], ["Si", "2a", 0.0569, 0, 0.6377], ["Si", "2a", 0.4086, 0, 0.297], ["Si", "4b", 0.1688, 0.25, 0.4657], ["Si", "4b", 0.2311, 0.3366, 0.9641]], "relaxed_in": "r²SCAN", "starting_structure": "a calculated one from the Alexandria database"}, "ground_state": {"method": "r²SCAN", "program": "dft", "energy_above_hull_meV_per_atom": 79, "magnetic_order": "ferromagnetic", "kind_of_order_is_decided_in_this_method": false}, "notes_on_the_results": {"notes": ["The plasma frequency is 2.94 eV at 7° from a, 2.19 along b and 2.07 at 7° from the normal to the ab plane, with a root mean square of 2.43.", "The resistivity times λ is 15.9 × 10⁻¹⁶ Ω m² at 10° from the normal to the bc plane, 23.4 along b and 25.7 at 10° from c, with a harmonic mean of 20.8.", "The mean plasma frequency is 1.71 eV for the majority spin and 1.72 eV for the minority spin, which add in squares. In these sums the two spins have 0.27 and 0.31 states per eV and atom, with root-mean-square velocities of 2.36 and 2.20 × 10⁵ m/s. With one relaxation time, the current's spin polarisation is 1%, in favour of the minority spin.", "The remaining notes are on the crystal's structure and ground state.", "Another structure of this formula, one from the Materials Project in space group Pbam, lies 41 meV per atom below the crystal.", "The magnetic order is undecided, since the lowest states are too close to rank with confidence. DFT often gives a metal weak moments that the real one lacks, so this one's may not be real."]}, "run_times": {"this_property": ["r²SCAN single point with band energies, 12 runs (16 atoms, 480 k-points, spin-polarised): from 69 s (bands at 114 k-points) to 2.1 min (bands at 411 k-points) on 16 vCPUs, summing to 19 min.", "BoltzTraP2, band interpolation and Boltzmann transport, 4 runs (16 atoms, 17 bands): from 5 s (114 irreducible k-points) to 21 s (2,051 irreducible k-points) on 4 vCPUs (AMD EPYC), summing to 38 s.", "Together these used 5.0 vCPU-hours."]}}